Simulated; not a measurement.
{"formula": "Sr2AuGa3", "space_group": "P-6m2", "property": "relaxed structure and formation energy", "method": {"name": "r²SCAN", "program": "dft", "known_error": "On alloys and other crystals with few anions or none in our tests, it missed measured formation enthalpies by 0.05 eV per atom and volumes by 1.5% on average. Its competing phases and elements may have used any of our builds. Put on one zero, their energies agreed within 0.13 meV per atom in nine of ten, but about one magnetic run in fifty ended in another state."}, "notes": ["A learned potential took the relaxation's first steps, and DFT finished it. No distortion of lower symmetry was looked for, except any that an order of spins or orbitals brings, so the crystal may be unstable against one.", "The values with spin–orbit coupling rest on a further run, with no atom moved and the spins started along c. All the others leave it out.", "The hull is built from a list of measured and predicted phases of these elements, in the same method. Most of those were relaxed by a learned potential and then loosely by DFT, which in a few left the potential's cell as it was.", "In our tests the cohesive energies of 22 transition metals missed by 0.4 eV per atom on average, and a compound carries its elements' errors in proportion.", "The states at the Fermi level are averaged over about 0.1 eV.", "A label such as Ga1 counts that element's sites, in the structure's order.", "The formation energy is relative to fcc Sr (ferromagnetic in r²SCAN, unlike the real metal; the moments lower that metal by about 8 meV per Sr atom), fcc Au and α-Ga."], "caution": "Some of these results are doubtful; see the notes after them.", "values": {"formation_energy_eV_per_atom": -0.633, "energy_above_hull_meV_per_atom": 31, "cohesive_energy_eV_per_atom": 3.22, "band_gap_eV": 0.0, "states_at_fermi_level_per_eV_per_atom": 0.63, "unenhanced_sommerfeld_coefficient_mJ_per_K2_per_mol_of_atoms": 1.49, "density_g_per_cm3": 6.24, "volume_Å3_per_atom": 25.81, "magnetic_order": "ferromagnetic", "kind_of_order_is_decided_in_this_method": false, "net_moment_μB_per_formula_unit": 0.53, "formation_energy_with_spin_orbit_eV_per_atom": -0.642, "band_gap_with_spin_orbit_eV": 0.0, "states_at_fermi_level_with_spin_orbit_per_eV_per_atom": 0.66, "dimensions_of_bonding": 3, "is_polar": false, "nearest_neighbours_Å": {"Au–Ga": 2.54, "Ga–Ga": 2.54, "Sr–Ga": 3.39}, "neighbours": {"Sr": "9 Ga (3 at 3.39 and 6 at 3.47 Å) and 3 Au at 3.39 Å", "Au": "3 Ga at 2.54 Å and 6 Sr at 3.39 Å", "Ga1": "3 Ga at 2.54 Å and 6 Sr at 3.47 Å", "Ga2": "3 Au at 2.54 Å and 6 Sr at 3.39 Å", "Ga3": "3 Ga at 2.54 Å and 6 Sr at 3.47 Å"}, "lowest_mixture_of_other_formulas": [{"formula": "SrGa2", "space_group": "P6/mmm", "share_of_atoms": 0.5, "formation_energy_eV_per_atom": -0.602, "structure_is_from": "the Materials Project"}, {"formula": "SrAuGa", "space_group": "Imm2", "share_of_atoms": 0.5, "formation_energy_eV_per_atom": -0.726, "structure_is_from": "OQMD"}], "energy_above_that_mixture_meV_per_atom": 31}, "structure": {"cell": {"a": 4.403, "c": 9.223}, "sites": [["Sr", "2g", 0, 0, 0.2438], ["Au", "1c", "1/3", "2/3", 0], ["Ga", "1d", "1/3", "2/3", 0.5], ["Ga", "1e", "2/3", "1/3", 0], ["Ga", "1f", "2/3", "1/3", 0.5]], "relaxed_in": "r²SCAN", "before_relaxation": {"source": "a calculated one, made by putting other elements into a structure from the Materials Project or the Crystallography Open Database and relaxing it with the learned potential PET-OMat", "space_group": "P-6m2", "cell": {"a": 4.444, "c": 9.276}, "sites": [["Sr", "2g", 0, 0, 0.243], ["Au", "1c", "1/3", "2/3", 0], ["Ga", "1d", "1/3", "2/3", 0.5], ["Ga", "1e", "2/3", "1/3", 0], ["Ga", "1f", "2/3", "1/3", 0.5]]}}, "notes_on_the_results": {"notes": ["Another structure of this formula, one from Alexandria in space group Pmm2, lies 11 meV per atom below the crystal. That structure has a formation energy of −0.644 eV per atom and 25.4 Å³ per atom, and is listed with 6 atoms in its primitive cell. On its own mesh of k-points, that structure's gap is zero in r²SCAN.", "The magnetic order is undecided, since the lowest states are too close to rank with confidence. DFT often gives a metal weak moments that the real one lacks, so this one's may not be real."]}, "run_times": {"relaxation_and_ground_state": ["r²SCAN single point, 10 runs: from 5 s (6 atoms, 256 k-points, light settings) to 61 s (12 atoms, 128 k-points, spin-polarised, light settings) on 4 vCPUs (AMD EPYC), summing to 3.6 min.", "r²SCAN relaxation, 2 runs (6 atoms): 8 s (726 k-points, 6 steps) and 13 s (324 k-points, spin-polarised, 4 steps) on 16 vCPUs (AMD EPYC).", "r²SCAN single point with band energies (6 atoms, 726 k-points, bands at 128 k-points, spin-polarised): 19 s on 16 vCPUs (Intel Xeon).", "r²SCAN single point with density of states (6 atoms, 196 k-points, 1,568-point k-mesh for the density of states, spin-polarised): 24 s on 4 vCPUs (AMD EPYC).", "r²SCAN+SOC single point with density of states (6 atoms, 196 k-points, 1,568-point k-mesh for the density of states): 49 s on 16 vCPUs (Intel Xeon).", "Together these used 40 vCPU-minutes."]}}